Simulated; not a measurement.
{"material": "amorphous Sr₀.₉Al₀.₁O₁.₀₅ on GaN", "family": "amorphous insulators on GaN and silicon carbide", "design": {"channel": "GaN", "host": "Sr", "guest": "Al", "share": 0.1, "nitrogen": 0}, "what": "one cell of amorphous Sr₀.₉Al₀.₁O₁.₀₅", "formula": "Al6Sr49O58", "method": "Quenched from the melt with the learned potential PET-MAD, which also gave the vibrations, and relaxed with its cell in r²SCAN (our DFT code). The gap with vibrations is from one snapshot, so its difference from the gap at rest is noisy. A gap is at Γ. It passes over one filled level for every 20 anions, and up to as many empty ones that are spread over fewer than ten atoms. Our DFT code is version 0.2.0, and VASP is version 6.6.1, in our patched build r10. PET-MAD gives forces in two ways, as the gradient of its energy and by a quicker direct prediction, which needn't agree with it. This cell was quenched with the gradient, and the glasses in the method's own check against measurements with the direct forces. The optical permittivity is from r²SCAN in VASP.", "check_against_measurements": {"summary": "Barriers for holes were compared with 18 photoemission values from three groups, mostly of simple oxides on GaN. A change of insulator within one group's values was 0.63 eV off, against 1.03 eV for predicting no change, but among the metal oxides alone it was hardly better than predicting no change. Barriers for electrons failed the same check (1.6 eV off, no better than no change), and oxynitrides, the interface's own dipole and the other properties are unchecked.", "properties": {"barrier for holes": {"bar": "missed, with an error in a change of 0.63 eV, where 0.5 was allowed and predicting no change gives 1.03", "least_change_taken_as_resolved": "0.65 eV"}}, "failed": {"barrier for electrons": "an error in a change of 1.63 eV, against a bar of 0.50 and 1.60 for predicting no change"}}, "known_limit": "Against 12 measured cases on GaN and SiC, ten of this method's conduction edges were within about 0.8 eV, as often high as low. MgO's was about 3 eV too low, and that of an oxide of Al and Ti 1.5 eV too high. So a change in the barrier for electrons between insulators was no better than predicting none.", "caveats": ["By our own rule, a cell is partly crystallised if its cations' strongest Bragg peak is over half a perfect crystal's. Glassy ones have 0.15 to 0.4 of it, and some lie between.", "The hybrid's gaps of these glasses can miss those of real films by about 2 eV either way. Silica's is 9.9 eV against a measured 8.9 (Afanas'ev and Stesmans, 2000), and MgO's barriers on GaN are 2.3 eV for holes and 0.1 for electrons, against a measured 1.2 and 2.8 (Supardan and colleagues, 2019)."], "quench_ps": 13.8, "partly_crystallised": false, "density_g_cm3": 4.267, "optical_permittivity_zz": 3.27, "gap_ev": {"r2scan": 2.855, "hse06": 3.788, "dielectric_dependent_pbe0": 4.985, "dielectric_dependent_pbe0_with_vibrations": 4.72}, "cations": {"Al": {"anions_around": 4.0, "median_bond_angstrom": 1.776}, "Sr": {"anions_around": 5.429, "median_bond_angstrom": 2.526}}, "largest_force_left_ev_angstrom": 0.045, "structure_from_learned_potential": {"lattice_angstrom": [[12.773, 0.0, 0.0], [0.0, 12.773, 0.0], [0.0, 0.0, 12.773]], "sites_fractional": [["Al", 0.3868, 0.2625, 0.5513], ["Sr", 0.5983, 0.9466, 0.9364], ["O", 0.5135, 0.6853, 0.4733], ["O", 0.4344, 0.0288, 0.8515], ["O", 0.2509, 0.7127, 0.5516], ["Sr", 0.3303, 0.182, 0.2419], ["Al", 0.7484, 0.3839, 0.3721], ["O", 0.7754, 0.9407, 0.3127], ["O", 0.021, 0.881, 0.2172], ["O", 0.6639, 0.0697, 0.5192], ["O", 0.0432, 0.7279, 0.5325], ["Sr", 0.5622, 0.1725, 0.4096], ["Sr", 0.9673, 0.3294, 0.609], ["O", 0.7831, 0.7271, 0.711], ["O", 0.8817, 0.9622, 0.5164], ["O", 0.4653, 0.5635, 0.0053], ["Sr", 0.6007, 0.1608, 0.1589], ["Sr", 0.8302, 0.8837, 0.1451], ["O", 0.496, 0.8247, 0.0389], ["Al", 0.4454, 0.6947, 0.3505], ["O", 0.3742, 0.208, 0.6782], ["O", 0.1079, 0.2062, 0.6767], ["Sr", 0.9868, 0.3322, 0.33], ["Sr", 0.5231, 0.3124, 0.7356], ["Sr", 0.8361, 0.1217, 0.0499], ["Sr", 0.1801, 0.4795, 0.2244], ["O", 0.6943, 0.2777, 0.2991], ["O", 0.4792, 0.0559, 0.2855], ["O", 0.9276, 0.1835, 0.211], ["O", 0.4113, 0.9528, 0.5932], ["O", 0.9352, 0.257, 0.9503], ["Sr", 0.9355, 0.8354, 0.3792], ["Sr", 0.6342, 0.6776, 0.0482], ["O", 0.255, 0.7683, 0.7971], ["O", 0.1766, 0.9699, 0.8583], ["O", 0.4415, 0.249, 0.1095], ["Sr", 0.4111, 0.773, 0.6292], ["Sr", 0.8309, 0.5917, 0.842], ["Sr", 0.7031, 0.6297, 0.3162], ["Sr", 0.7728, 0.326, 0.8691], ["O", 0.3468, 0.1773, 0.4502], ["O", 0.0391, 0.7785, 0.7982], ["O", 0.4393, 0.3498, 0.8863], ["Sr", 0.2929, 0.0422, 0.7116], ["Al", 0.1562, 0.8116, 0.5309], ["O", 0.1931, 0.2764, 0.9311], ["O", 0.5403, 0.6906, 0.2457], ["Al", 0.6797, 0.7949, 0.7728], ["Sr", 0.8268, 0.1204, 0.3862], ["Sr", 0.1151, 0.9457, 0.057], ["Sr", 0.888, 0.8776, 0.8685], ["O", 0.2303, 0.7999, 0.0703], ["Sr", 0.7006, 0.8937, 0.4685], ["O", 0.8576, 0.4331, 0.7241], ["O", 0.0151, 0.1685, 0.4407], ["Sr", 0.1764, 0.2694, 0.4671], ["Sr", 0.0432, 0.045, 0.5789], ["Sr", 0.2163, 0.5565, 0.4581], ["O", 0.1527, 0.8961, 0.6442], ["Sr", 0.2339, 0.3327, 0.7423], ["O", 0.7867, 0.7001, 0.1638], ["O", 0.0774, 0.6186, 0.3107], ["O", 0.7125, 0.7837, 0.9076], ["Sr", 0.5401, 0.892, 0.2095], ["Sr", 0.945, 0.5977, 0.1547], ["O", 0.2214, 0.5631, 0.0752], ["O", 0.9434, 0.0069, 0.7421], ["O", 0.1923, 0.0842, 0.1557], ["O", 0.314, 0.383, 0.5497], ["O", 0.5702, 0.4879, 0.6637], ["O", 0.1789, 0.5036, 0.8189], ["O", 0.3544, 0.5877, 0.3358], ["O", 0.6989, 0.2672, 0.037], ["O", 0.0665, 0.4352, 0.4928], ["Sr", 0.1382, 0.676, 0.9548], ["Sr", 0.4821, 0.4808, 0.4887], ["O", 0.5189, 0.2964, 0.5385], ["Sr", 0.6683, 0.6361, 0.5839], ["Sr", 0.7092, 0.3668, 0.6055], ["Sr", 0.5419, 0.0532, 0.6773], ["O", 0.9675, 0.5944, 0.9681], ["O", 0.9421, 0.9833, 0.9989], ["Sr", 0.5382, 0.5681, 0.8299], ["Sr", 0.3467, 0.8709, 0.9334], ["O", 0.6871, 0.503, 0.9272], ["O", 0.6886, 0.2203, 0.7353], ["O", 0.8319, 0.4665, 0.2941], ["Sr", 0.3782, 0.675, 0.123], ["O", 0.1533, 0.9025, 0.4259], ["Sr", 0.3539, 0.9736, 0.4171], ["Sr", 0.0408, 0.4227, 0.9391], ["Sr", 0.0936, 0.2401, 0.1021], ["Sr", 0.1829, 0.78, 0.2632], ["O", 0.8311, 0.3214, 0.4663], ["O", 0.565, 0.7321, 0.7326], ["Sr", 0.1434, 0.6387, 0.7015], ["O", 0.682, 0.005, 0.0869], ["Sr", 0.0657, 0.0559, 0.2905], ["O", 0.8014, 0.7144, 0.4578], ["Sr", 0.8308, 0.3473, 0.1399], ["Sr", 0.3065, 0.4574, 0.9558], ["Sr", 0.0451, 0.1275, 0.8487], ["Al", 0.1496, 0.8599, 0.779], ["O", 0.6673, 0.4731, 0.4397], ["O", 0.1752, 0.2958, 0.2805], ["O", 0.0154, 0.4136, 0.139], ["O", 0.6825, 0.9321, 0.7478], ["Sr", 0.7861, 0.0704, 0.6681], ["Sr", 0.3643, 0.1865, 0.9525], ["O", 0.3791, 0.8128, 0.3182], ["Sr", 0.9479, 0.5794, 0.4457], ["Sr", 0.5509, 0.3927, 0.0346], ["Sr", 0.9216, 0.8205, 0.6365]]}, "structure_after_r2scan": {"lattice_angstrom": [[12.83, -0.243, -0.098], [-0.243, 12.545, 0.015], [-0.098, 0.015, 13.021]], "sites_fractional": [["Al", 0.3848, 0.2543, 0.5527], ["Sr", 0.5976, 0.9475, 0.9363], ["O", 0.524, 0.6866, 0.4655], ["O", 0.4363, 0.0267, 0.8529], ["O", 0.2511, 0.7187, 0.5573], ["Sr", 0.3314, 0.186, 0.24], ["Al", 0.7506, 0.3833, 0.3729], ["O", 0.7772, 0.935, 0.3173], ["O", 0.02, 0.8836, 0.2217], ["O", 0.6691, 0.0681, 0.518], ["O", 0.0432, 0.7281, 0.5313], ["Sr", 0.5652, 0.1711, 0.4111], ["Sr", 0.9685, 0.3381, 0.6083], ["O", 0.7815, 0.7321, 0.7135], ["O", 0.8831, 0.9635, 0.5202], ["O", 0.4682, 0.5649, 0.0021], ["Sr", 0.5983, 0.1631, 0.1579], ["Sr", 0.8306, 0.8851, 0.1512], ["O", 0.4923, 0.8257, 0.0403], ["Al", 0.4492, 0.6911, 0.3468], ["O", 0.3686, 0.2001, 0.6771], ["O", 0.0969, 0.2171, 0.6793], ["Sr", 0.9871, 0.3323, 0.3297], ["Sr", 0.5211, 0.3103, 0.7346], ["Sr", 0.8341, 0.1219, 0.05], ["Sr", 0.1829, 0.4818, 0.2237], ["O", 0.6964, 0.2742, 0.2994], ["O", 0.4783, 0.0596, 0.2839], ["O", 0.9269, 0.1818, 0.2108], ["O", 0.4182, 0.9529, 0.5882], ["O", 0.9343, 0.2577, 0.9515], ["Sr", 0.9367, 0.8396, 0.3849], ["Sr", 0.6327, 0.6793, 0.0467], ["O", 0.2438, 0.7735, 0.808], ["O", 0.1726, 0.9755, 0.8621], ["O", 0.44, 0.248, 0.1026], ["Sr", 0.4246, 0.7694, 0.6099], ["Sr", 0.8325, 0.5924, 0.8403], ["Sr", 0.7017, 0.63, 0.3163], ["Sr", 0.7732, 0.3245, 0.8677], ["O", 0.3408, 0.1746, 0.448], ["O", 0.0305, 0.7757, 0.8012], ["O", 0.4336, 0.3501, 0.8786], ["Sr", 0.3033, 0.0257, 0.7131], ["Al", 0.1564, 0.8153, 0.5352], ["O", 0.1901, 0.2753, 0.933], ["O", 0.5396, 0.6912, 0.2426], ["Al", 0.6774, 0.7969, 0.7706], ["Sr", 0.8275, 0.1181, 0.3877], ["Sr", 0.1097, 0.9456, 0.0592], ["Sr", 0.8837, 0.8775, 0.8683], ["O", 0.2261, 0.8005, 0.075], ["Sr", 0.7022, 0.8885, 0.4702], ["O", 0.8552, 0.4356, 0.721], ["O", 0.0157, 0.1693, 0.4401], ["Sr", 0.1778, 0.275, 0.4641], ["Sr", 0.0463, 0.0513, 0.5835], ["Sr", 0.2152, 0.5658, 0.4549], ["O", 0.1464, 0.8954, 0.65], ["Sr", 0.2368, 0.3326, 0.7403], ["O", 0.7861, 0.6969, 0.1641], ["O", 0.084, 0.6209, 0.3097], ["O", 0.7037, 0.7823, 0.904], ["Sr", 0.5412, 0.8942, 0.2092], ["Sr", 0.9465, 0.6006, 0.1565], ["O", 0.2217, 0.5571, 0.0703], ["O", 0.9449, 0.0051, 0.7427], ["O", 0.1903, 0.0862, 0.1562], ["O", 0.3188, 0.3784, 0.554], ["O", 0.5722, 0.4854, 0.6611], ["O", 0.1776, 0.5029, 0.8183], ["O", 0.3598, 0.5775, 0.3402], ["O", 0.6994, 0.2681, 0.0359], ["O", 0.07, 0.4391, 0.4888], ["Sr", 0.1367, 0.6748, 0.9556], ["Sr", 0.483, 0.4753, 0.4868], ["O", 0.5183, 0.2865, 0.5429], ["Sr", 0.6741, 0.6328, 0.5835], ["Sr", 0.7082, 0.3624, 0.6036], ["Sr", 0.5506, 0.0568, 0.6766], ["O", 0.9648, 0.5913, 0.9728], ["O", 0.9369, 0.9819, 0.0034], ["Sr", 0.5378, 0.5683, 0.8249], ["Sr", 0.3412, 0.8746, 0.9395], ["O", 0.6847, 0.4984, 0.9164], ["O", 0.6851, 0.2167, 0.7339], ["O", 0.8343, 0.4685, 0.2961], ["Sr", 0.3791, 0.6751, 0.1197], ["O", 0.158, 0.9067, 0.4312], ["Sr", 0.3546, 0.9737, 0.4168], ["Sr", 0.0436, 0.4227, 0.9436], ["Sr", 0.0908, 0.2406, 0.1043], ["Sr", 0.1829, 0.7886, 0.2642], ["O", 0.8324, 0.3232, 0.4673], ["O", 0.5652, 0.7306, 0.7232], ["Sr", 0.1438, 0.6415, 0.7036], ["O", 0.6785, 0.0025, 0.0926], ["Sr", 0.0687, 0.0617, 0.293], ["O", 0.8053, 0.7121, 0.459], ["Sr", 0.8311, 0.3486, 0.1427], ["Sr", 0.3062, 0.4555, 0.9531], ["Sr", 0.0468, 0.133, 0.8494], ["Al", 0.1406, 0.8628, 0.7851], ["O", 0.6677, 0.4689, 0.4378], ["O", 0.1736, 0.2952, 0.2802], ["O", 0.0149, 0.4145, 0.1433], ["O", 0.6832, 0.9367, 0.7502], ["Sr", 0.7922, 0.0708, 0.6656], ["Sr", 0.358, 0.1833, 0.9494], ["O", 0.3798, 0.8081, 0.3201], ["Sr", 0.9492, 0.5788, 0.4404], ["Sr", 0.5521, 0.3919, 0.0237], ["Sr", 0.9248, 0.8191, 0.6374]]}, "run_times": ["r²SCAN and HSE06 on the channel's crystal in our DFT code (4 atoms): 11 s on 16 vCPUs (Intel Xeon).", "melt and quench of the insulator on the channel with PET-MAD, 10 runs (290 atoms): 685 to 2,175 s each on 16 vCPUs (AMD EPYC, Intel Xeon).", "r²SCAN relaxation of the stack in our DFT code, 10 runs (380 atoms): 711 to 2,630 s each on 16 vCPUs (Intel Xeon).", "melt, quench and vibrations of the glass with PET-MAD, on its energy's gradient, 6 runs (113 atoms): 4,187 to 4,256 s each on 4 vCPUs (AMD EPYC).", "r²SCAN relaxation of the glass in our DFT code, 6 runs (113 atoms): 149 to 2,155 s each on 16 vCPUs (AMD EPYC, Intel Xeon).", "levels of the glass in our DFT code, once with HSE06 and twice with dielectric-dependent PBE0, 6 runs (113 atoms): 319 to 690 s each on 16 vCPUs (AMD EPYC, Intel Xeon)."]}